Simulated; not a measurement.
{"formula": "KMnF3", "space_group": "Pm-3m", "property": "the elastic constants, and the bulk, shear and Young's moduli", "method": {"name": "small strains, starting from the crystal as relaxed in AM05", "program": "VASP 6.6.1", "run_in": "AM05", "as_run": ["VASP strained the relaxed crystal, in AM05."], "in_general": "The cell is strained slightly along each independent direction, its atoms are relaxed, and the elastic constants are read from the stresses, in the ground state's own method and magnetic order. The moduli are Hill's means for a dense polycrystal at 0 K. They say how a perfect crystal gives at first, and nothing of when it yields or breaks. Our DFT code, VASP or ABINIT gives the forces and stresses, and our own scripts fit the constants to them. Outside our DFT code they also relax the atoms, and they correct VASP's stress for its cutoff."}, "notes": ["VASP strained the relaxed crystal, in AM05."], "values": {"bulk_modulus_in_GPa": 64, "shear_modulus_in_GPa": 28, "Young's_modulus_in_GPa": 73}, "structure": {"cell": {"a": 4.193}, "sites": [["K", "1a", 0, 0, 0], ["Mn", "1b", 0.5, 0.5, 0.5], ["F", "3c", 0, 0.5, 0.5]], "relaxed_in": "AM05", "starting_structure": "a measured one from the Crystallography Open Database"}, "notes_on_the_results": {"notes": ["Elastic constants in GPa (atoms relaxed under strains of about 1%): C₁₁ = 110, C₁₂ = 41.1, C₄₄ = 23.9.", "A polycrystal, by Hill's mean: bulk modulus 64.2 GPa, shear modulus 27.7 GPa, Young's modulus 72.7 GPa, Poisson's ratio 0.31."]}, "run_times": {"this_calculation": ["The learned potential PET-OMat, finite-difference Hessian to precondition DFT's relaxation, 3 runs (10 atoms): 1 s each on 4 vCPUs (AMD EPYC), summing to 3 s.", "VASP, AM05 relaxation in a fixed cell for the elastic constants, 3 runs (10 atoms, 5×5×5 k-mesh, spin-polarised, 1 step): 68 s to 2.1 min each on 16 vCPUs, summing to 4.8 min.", "Together these used 76 vCPU-minutes."]}}